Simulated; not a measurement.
{"formula": "SrSn3S4", "space_group": "Pm", "property": "point defect", "of": {"defect": "N on S's site", "site": ["S", "1b", 0.8238, 0.5, 0.4628]}, "method": {"name": "r²SCAN+rVV10 supercell at one k-point, searched from several starting structures in PBEsol, corrected for its size, and set against HSE06's band edges", "program": "VASP 6.6.1, with our DFT code for the band edges and the permittivity, and pydefect 0.10.1 for the correction", "known_error": "Twenty-four acceptors' levels were 0.26 eV from measured ones on average, and mostly too deep; formation energies were 0.5 eV off for Schottky and Frenkel pairs, nearly all in halides, and a like calculation of neutral oxygen vacancies was 0.8 eV off."}, "notes": ["N₂ is taken as no richer than at 1000 K and 1 bar, and all else is at 0 K.", "Only the nearest neighbours are listed, so longer bonds may be left out."], "caution": "Some of these results are doubtful; see the notes after them.", "values": {"host_band_gap_eV": 1.08, "stable_charges": [0, -1], "transition_levels": [{"charges": "0/-1", "above_valence_band_eV": 0.01, "below_conduction_band_eV": 1.08, "kind": "shallow acceptor"}], "formation_energy_with_fermi_level_at_valence_band_top_eV": {"0": 2.13, "-1": 2.14}, "formation_energy_with_fermi_level_in_mid_gap_eV": 1.6, "growth_for_these_energies": {"favours_the_defect": "most", "chemical_potentials_from_elements_at_0_K_eV": {"N": -1.03, "S": -1.04}, "in_equilibrium_with": ["the phases into which the crystal would decompose, in its place", "N₂ gas at 1000 K and 1 bar", "elemental Sn", "solid SnS from the Materials Project"]}}, "structure": {"cell": {"a": 4.332, "b": 4.044, "c": 11.374, "beta": 92.04}, "sites": [["Sr", "1a", 0, 0, 0], ["Sn", "1a", 0.2075, 0, 0.5103], ["Sn", "1b", 0.5227, 0.5, 0.7302], ["Sn", "1b", 0.7185, 0.5, 0.2417], ["S", "1a", 0.3308, 0, 0.2518], ["S", "1a", 0.9171, 0, 0.7372], ["S", "1b", 0.4901, 0.5, 0.956], ["S", "1b", 0.8238, 0.5, 0.4628]], "relaxed_in": "r²SCAN+rVV10", "starting_structure": "a calculated one from the Open Quantum Materials Database"}, "ground_state": {"method": "r²SCAN+rVV10", "program": "our DFT code", "energy_above_hull_meV_per_atom": 32, "magnetic_order": "none"}, "notes_on_the_results": {"notes": ["Charges from +1 to −1 were calculated, in a supercell of 48 atoms whose images lie 9.6 Å apart. There, at one mean-value k-point, away from Γ, VASP relaxed ten defect structures with PBEsol, and then, with r²SCAN+rVV10, the best at each charge that the defect held. A relaxation stops, often at its first step in the second functional, once it is predicted to gain under 4 meV more in the first or 8 meV in the second, and that gain is counted. One that runs out of steps may have up to 50 meV left. The size correction (after Kumagai and Oba) uses a static permittivity of 20 to 37 by axis. Of three sites it is on the one that is lowest at a charge of −1, by 0.02 and 1.01 eV in PBEsol. Its other charges were started only there, and on another site its levels may differ. Of the four sites that S has, only three were calculated.", "Aligned by the mean electrostatic potential, HSE06's valence-band top lies 0.14 eV below r²SCAN+rVV10's, and its conduction-band bottom 0.07 eV above r²SCAN+rVV10's, whose gap is 0.87 eV with the supercell's settings. These values leave out spin–orbit coupling, which narrows the ground state's gap by 0.05 eV. Unless it is said below, a deep level stays put while those edges move, so its depth changes by that edge's shift.", "The level (0/−1) is shallow: no deeper state of its hole was found by a search that began in PBEsol, and a hydrogen-like model with a calculated band mass of 0.32 free-electron masses binds it by under 0.01 eV.", "At a charge of −1, it has 3 Sn at 2.09 to 2.15 Å, where S had 3 Sn at 2.54 to 2.66 Å, and lies 0.4 Å off the site.", "These energies put the crystal 32 meV per atom above its competing phases of other formulas, so it is taken as level with them, which narrows the chemical potentials' range or fixes them.", "With the Fermi level at the valence-band top, the formation energy is 2.87 eV at a charge of +1. By these runs that charge is never stable, and in a larger cell the defect may not keep it.", "The remaining notes are on the crystal's structure and ground state.", "At its size, the gap in r²SCAN+rVV10 is typically 20 to 40% too narrow, by our tests, and can be under half the real one."]}, "run_times": {"this_property": ["Our DFT code, r²SCAN single point (8 atoms, 50 k-points): 10 s on 4 vCPUs (Intel Xeon Platinum 8259CL).", "Our DFT code, r²SCAN single point (8 atoms, 196 k-points): 3 s on one H100 GPU.", "Our DFT code, r²SCAN single point with band energies, 4 runs (8 atoms, 50 k-points): from 8 s (bands at 19 k-points) to 20 s (bands at 27 k-points) on 4 vCPUs, summing to 49 s.", "Our DFT code, r²SCAN single point with band energies (8 atoms, 50 k-points, bands at 41 k-points): 3 s on one H100 GPU.", "Our DFT code, HSE06 single point with band energies (8 atoms, 105 k-points, bands at 7 k-points): 3.3 min on 16 vCPUs (AMD EPYC).", "Our DFT code, r²SCAN single point with band energies (8 atoms, 96 k-points, bands at 4 k-points): 11 s on 4 vCPUs (AMD EPYC).", "Our DFT code, r²SCAN DFPT Γ-point phonons, permittivity and Born charges with their ground state (8 atoms, 120 k-points, 360-point k-mesh for the density and further k-points of its own for the field's response): 2.1 min on 16 vCPUs (AMD EPYC).", "pydefect, finite-size charge corrections, 10 runs: 2 s each on 4 vCPUs (AMD EPYC), summing to 20 s.", "Its runs, timed or not, include those on the perfect crystal, and any on an element, but not those behind its hull of competing phases."]}}